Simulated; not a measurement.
{"formula": "Sr3Au8Al3", "space_group": "C2/m", "property": "orbital make-up of the electronic states", "method": {"name": "r²SCAN, with Löwdin's projections of the states", "program": "our DFT code", "known_error": "In our tests on 61 crystals, our DFT code and VASP agreed within 0.05 eV on a centre and 1 point on a share nine times in ten, but another choice of orbitals often changes a share by 10 to 60% of itself, and typically moves a centre by 0.1 eV, or by 0.3 for an early metal's d and 0.7 for a metal's p."}, "notes": ["Our DFT code projects the states on free atoms' orbitals, made orthogonal by Löwdin's method, and our own script averages over energy, so counts and shares are approximate.", "A shell's centre is the mean energy of the middle 80% of its filled states, over all its element's atoms, and its marks are the means around their 10% and 90% points. Its count includes its share of the bonds, so a formally empty shell has one too.", "Energies are from the Fermi level, and states are counted down to −12 eV, or −17 for Al 3p. A shell may have gaps between its marks, so its centre is a mean and needn't be a level. Weight in a distant band can pull a mark far out, and the centre too.", "Densities of states are of both spins, and are converged to about 5%, except beside narrow peaks and in dips. Those at the Fermi level are averaged over about 0.1 eV, so beside a steep edge they take in its tail.", "The rest of the states lies in shells that aren't named, such as most elements' outer s, or in no orbital, as between the atoms. Most metals' empty p shells aren't projected on, so their neighbours' counts and shares take in part of that weight.", "The empty d shell of Sr is projected on for the shares, and not for the counts.", "The d shell of Sr is wide enough to take in part of the neighbours' states, so its weight at the Fermi level can be too high.", "These states are calculated without spin–orbit coupling, which would split Au 5d."], "structure": {"cell": {"a": 16.812, "b": 4.521, "c": 9.228, "beta": 120.06}, "sites": [["Sr", "2a", 0, 0, 0], ["Sr", "4i", 0.2946, 0, 0.3483], ["Au", "4i", 0.1068, 0, 0.3807], ["Au", "4i", 0.1402, 0, 0.8376], ["Au", "4i", 0.359, 0, 0.7664], ["Au", "4i", 0.4799, 0, 0.3128], ["Al", "2c", 0, 0, 0.5], ["Al", "4i", 0.3193, 0, 0.9988]], "relaxed_in": "r²SCAN", "starting_structure": "a calculated one from the Alexandria database"}, "values": {"filled_shells": {"Au 5d": {"electrons_per_atom": 9.7, "centre_eV": -4.89, "lower_mark_eV": -6.2, "upper_mark_eV": -3.6}, "Al 3p": {"electrons_per_atom": 2.6, "centre_eV": -3.39, "lower_mark_eV": -6.8, "upper_mark_eV": -0.4}}, "states_at_the_fermi_level_per_eV_per_atom": 0.38, "mean_states_per_eV_per_atom_in_ranges_from_the_fermi_level": {"−1.5 to 0 eV": 0.32, "−0.3 to 0 eV": 0.37, "0 to 0.3 eV": 0.38, "0 to 1.5 eV": 0.36}, "shares_at_the_fermi_level_percent": {"Al 3p": 33, "Sr 4d": 25, "Au 5d": 11, "the rest": 31}, "states_at_the_fermi_level_per_eV_per_atom_of_its_element": {"Sr 4d": 0.45, "Au 5d": 0.073, "Al 3p": 0.59}}, "ground_state": {"method": "r²SCAN", "program": "our DFT code", "energy_above_hull_meV_per_atom": 33, "magnetic_order": "none"}, "notes_on_the_results": {"notes": ["Within 1.5 eV of the Fermi level the density of states, per eV and atom and averaged over about 0.1 eV, is highest (0.42) at −0.40 eV. Within 1.5 eV of the Fermi level it is lowest (0.23) at −1.10 eV."]}, "run_times": {"this_property": ["Our DFT code, r²SCAN single point with density of states, 2 runs (14 atoms, 9×9×9 k-mesh, 16×16×16 k-mesh for the density of states): 13 to 19 min each on 16 vCPUs (AMD EPYC).", "Of these, the runs added for the analysis of the shells (methods run: r²SCAN) used 3.4 vCPU-hours.", "Of these, the runs added for the analysis of the Fermi level (methods run: r²SCAN) used 5.0 vCPU-hours.", "A calculation may also rest on runs that weren't added for it."]}}